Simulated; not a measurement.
{"material": "amorphous SiO₂/largely crystalline HfO₂ with an oxide layer of 50% Mo and 50% Yb", "family": "dipole layers between amorphous silica and largely crystalline hafnia", "design": {"dopant": "Yb", "codopant": "Mo", "share": 50}, "added_cations_1e14_per_cm2": {"Mo": 3.63, "Yb": 3.63}, "method": "Learned potentials made this structure. NEP89 quenched the two films, and PET-MAD relaxed them, and then, with every mass set to 25 u, melted the middle of the stack at 5000 K, held it at 3200 K for 4.5 ps, cooled it to 1400 K in 9 ps and then to 100 K, and relaxed it. r²SCAN in VASP at 420 eV (PAW, Γ point, dipole correction) then relaxed it for up to 12 steps, towards 0.12 eV/Å. Atoms tagged 0 stayed where the potentials put them, and those tagged 2 moved as one body. A threshold shift is the vacuum step of a blank, which is the same stack with a layer of HfO₂, less this stack's. The learned potential is poor for open 4f shells, so it melted Lu in place of Yb, and only the DFT relaxation tells the two apart. There Yb is trivalent, with its 4f electrons held in the core, so their levels are left out of the gap. Our DFT code has no PAW file of Eu, Gd or Yb with 4f in the core, so VASP calculated these cells. The undoped ones are our DFT code's.", "check_against_measurements": "This method missed its check: for six elements, differences between mean shifts were 0.32 V off, where 0.25 was allowed and predicting no change gives 0.44. That supports a large change's direction, and not its size. The other quantities are unchecked. No measured shift was compared for Mo. No measured shift was compared for Yb.", "limits": "There is no silicon channel, gate metal or fixed charge, and the layer was put at the interface by hand. The potentials have no explicit long-range electrostatics. PET-MAD's energies favour large dipoles more than r²SCAN's do, so it probably exaggerates differences between layers. The slab's free faces can set its gap. The melt's height is fixed by an assumed volume for each oxide, which the added thickness mostly repeats.", "note": "This is one small glass. Its step scatters from glass to glass by 0.6 to 1.2 V, depending on the layer, so only the mean of many is a prediction. A state's shares are of its weight inside VASP's PAW spheres, and another division would give other shares.", "zero_of_the_shifts": "The blank only adds HfO₂ to HfO₂, which should shift nothing, yet its vacuum step lies 0.26 ± 0.05 V from that of the stack with no layer, for an unknown cause. So the zero of these shifts is unsure by about that much, and those from the blank were mostly more negative than the measured ones. This layer's mean shift is negative from the blank and positive from the stack with no layer, so the calculation doesn't show which way it moves a threshold.", "threshold_shift_of_all_cells_V": {"mean": -0.118, "standard_error": 0.078, "cells": 128, "mean_from_the_stack_with_no_layer": 0.147}, "r2SCAN": {"vacuum_step_hafnia_less_silica_eV": -0.999, "slab_gap_eV": 2.538, "highest_filled_state_shares": {"Si": 0.0, "O": 0.92, "Hf": 0.0, "Yb": 0.06, "Mo": 0.01}, "lowest_empty_state_shares": {"Si": 0.0, "O": 0.26, "Hf": 0.03, "Yb": 0.01, "Mo": 0.69}, "threshold_shift_V": -0.42, "largest_force_left_eV_per_angstrom": 0.111, "dopants": {"Mo": {"effective_coordination_number": 4.04, "oxygen_bond_angstrom": 1.791, "share_of_its_oxygens_on_Si": 0.24, "share_of_its_oxygens_on_Hf": 0.18}, "Yb": {"effective_coordination_number": 5.78, "oxygen_bond_angstrom": 2.206, "share_of_its_oxygens_on_Si": 0.09, "share_of_its_oxygens_on_Hf": 0.55}}, "Si_O_Si_bridges": 45, "oxygens_on_one_Si": 6, "O_O_bonds": 0}, "structure_from_the_learned_potentials": {"cell_angstrom": [10.5, 10.5, 30.0], "elements": "Si O O Si Si Si Si O O Si Si O Si O O O O O O Si O O Si O O O O Si O Si O Si O O O O O O Si O O O Si O Si O Si Si O Si O Si Si O O Si O O O O O O O Si O Si O O O O O O O O O Hf Hf Hf O O O Hf O Hf O Hf O Hf Hf Hf O O O Hf O O Hf Hf O O Hf Hf O O O Hf O O Hf O O Hf O O O O O Hf Hf O O Hf O O Hf O O Hf Hf O O O O O O O O O O O Hf O O O O O O Yb O Mo O O O O O O Yb O Yb O Yb O Mo O O O O O Mo Mo", "tags": "00011000001101010111011001100101111101110100111110001101111001001010101012121222221222212211211211212121112211121121212211221222211121121121112211111111111111111111111111", "positions_angstrom": [[0.76, 0.581, 5.961], [4.452, 4.374, 8.127], [8.65, 3.185, 6.85], [2.714, 3.064, 13.472], [10.036, 5.342, 10.259], [4.683, 7.5, 6.66], [5.706, 1.906, 6.053], [0.191, 9.733, 6.668], [2.17, 0.05, 5.308], [8.631, 1.666, 6.261], [6.354, 7.051, 10.683], [4.774, 7.263, 10.417], [9.533, 9.768, 7.81], [10.47, 10.361, 13.887], [4.379, 6.017, 6.048], [0.707, 4.593, 11.103], [1.183, 1.844, 6.886], [1.412, 1.221, 10.637], [8.857, 5.55, 11.315], [8.272, 1.736, 12.126], [5.341, 3.475, 5.789], [5.683, 10.264, 9.661], [9.307, 5.476, 14.628], [3.704, 10.429, 7.564], [3.813, 7.754, 8.016], [4.904, 9.672, 12.355], [0.042, 6.884, 9.944], [9.352, 4.511, 7.454], [2.787, 3.875, 6.15], [1.089, 5.277, 12.534], [4.206, 8.718, 5.67], [7.694, 4.836, 12.177], [10.317, 10.089, 9.167], [0.032, 4.927, 13.674], [7.637, 3.238, 11.8], [7.021, 0.666, 11.889], [7.197, 1.58, 5.511], [6.892, 8.501, 11.229], [3.242, 4.302, 9.242], [4.118, 0.052, 15.12], [8.646, 0.603, 7.503], [3.396, 3.534, 10.64], [1.56, 3.396, 7.098], [2.054, 3.38, 8.643], [3.454, 7.288, 9.512], [2.484, 4.584, 12.973], [0.944, 7.842, 10.953], [2.845, 1.978, 10.808], [2.333, 8.227, 10.192], [7.62, 7.162, 7.809], [9.89, 1.242, 5.268], [4.726, 0.668, 8.594], [6.131, 9.959, 11.246], [3.111, 1.896, 12.424], [8.622, 8.436, 7.806], [0.125, 0.212, 10.623], [7.14, 6.754, 9.294], [3.791, 1.292, 9.728], [4.42, 7.814, 14.996], [9.582, 4.357, 9.05], [0.354, 4.46, 6.819], [0.343, 9.281, 11.431], [4.675, 0.869, 5.334], [4.265, 4.461, 6.503], [9.385, 1.132, 11.09], [3.661, 10.243, 5.938], [2.784, 5.818, 9.486], [8.454, 5.859, 7.225], [1.209, 6.897, 12.282], [5.608, 1.663, 7.67], [6.424, 5.75, 11.666], [6.298, 7.531, 6.922], [9.765, 3.149, 18.849], [6.45, 1.594, 24.73], [4.697, 8.582, 20.85], [5.012, 1.593, 23.204], [5.973, 1.666, 19.314], [10.268, 5.088, 23.2], [6.125, 10.342, 22.917], [8.895, 5.087, 24.668], [3.599, 6.848, 22.725], [10.262, 1.592, 23.201], [9.996, 5.016, 20.974], [5.01, 8.594, 23.21], [3.597, 10.346, 22.722], [7.598, 10.341, 24.302], [8.857, 3.332, 22.717], [3.314, 6.86, 20.581], [7.6, 6.84, 24.302], [7.601, 3.337, 24.3], [9.753, 10.335, 19.192], [2.253, 5.125, 20.704], [3.639, 8.598, 24.682], [3.266, 3.299, 20.57], [7.477, 1.671, 20.775], [8.85, 6.842, 22.718], [3.359, 10.401, 20.546], [8.363, 10.271, 20.67], [1.198, 8.593, 24.729], [7.165, 6.631, 19.019], [2.348, 6.842, 24.307], [8.618, 3.35, 20.61], [6.134, 3.341, 22.909], [10.003, 1.694, 21.082], [7.48, 8.412, 20.768], [5.985, 5.05, 19.576], [0.884, 3.34, 22.909], [6.456, 5.089, 24.73], [0.649, 1.566, 19.456], [4.726, 5.153, 21.128], [7.199, 3.486, 18.993], [2.35, 3.34, 24.303], [4.618, 6.569, 18.957], [2.154, 8.602, 20.721], [0.877, 6.842, 22.916], [2.008, 8.475, 16.514], [0.875, 10.343, 22.916], [8.623, 6.762, 20.576], [2.346, 10.344, 24.306], [8.891, 8.592, 24.672], [7.225, 10.222, 15.003], [6.032, 8.359, 19.158], [3.641, 1.593, 24.678], [3.606, 3.339, 22.721], [3.387, 7.252, 17.199], [6.126, 6.843, 22.919], [1.204, 5.09, 24.729], [10.262, 8.593, 23.202], [5.017, 5.09, 23.205], [4.237, 0.635, 18.872], [6.051, 3.766, 16.468], [9.981, 8.577, 21.083], [8.847, 10.343, 22.715], [4.686, 3.453, 19.117], [4.736, 1.612, 21.09], [6.451, 8.592, 24.732], [2.152, 1.512, 20.884], [2.358, 9.01, 13.685], [1.198, 1.596, 24.731], [7.457, 5.048, 20.982], [0.591, 8.635, 19.405], [2.064, 6.944, 18.75], [3.644, 5.091, 24.674], [8.891, 1.587, 24.675], [9.261, 1.575, 16.083], [1.228, 0.735, 15.997], [7.941, 5.12, 13.748], [0.406, 8.594, 15.067], [9.526, 9.482, 16.444], [7.888, 10.225, 16.557], [9.049, 1.933, 13.534], [9.639, 7.03, 14.817], [6.609, 10.262, 19.576], [1.334, 2.597, 14.196], [1.841, 3.177, 19.043], [9.988, 6.938, 19.067], [0.734, 5.068, 19.215], [9.216, 4.653, 16.007], [8.273, 3.185, 17.103], [3.592, 2.269, 16.882], [3.116, 0.025, 17.122], [1.783, 10.368, 18.89], [0.043, 1.348, 14.787], [7.044, 8.917, 17.41], [4.385, 8.808, 17.811], [7.132, 1.244, 17.498], [3.517, 5.202, 16.602], [4.037, 3.28, 14.433], [4.044, 9.218, 13.989], [4.334, 3.656, 16.194]]}, "structure_after_r2SCAN": {"cell_angstrom": [10.5, 10.5, 30.0], "elements": "Si O O Si Si Si Si O O Si Si O Si O O O O O O Si O O Si O O O O Si O Si O Si O O O O O O Si O O O Si O Si O Si Si O Si O Si Si O O Si O O O O O O O Si O Si O O O O O O O O O Hf Hf Hf O O O Hf O Hf O Hf O Hf Hf Hf O O O Hf O O Hf Hf O O Hf Hf O O O Hf O O Hf O O Hf O O O O O Hf Hf O O Hf O O Hf O O Hf Hf O O O O O O O O O O O Hf O O O O O O Yb O Mo O O O O O O Yb O Yb O Yb O Mo O O O O O Mo Mo", "tags": "00011000001101010111011001100101111101110100111110001101111001001010101012121222221222212211211211212121112211121121212211221222211121121121112211111111111111111111111111", "positions_angstrom": [[0.76, 0.581, 5.961], [4.452, 4.374, 8.127], [8.65, 3.185, 6.85], [2.693, 3.075, 13.5], [10.04, 5.348, 10.251], [4.683, 7.5, 6.66], [5.706, 1.906, 6.053], [0.191, 9.733, 6.668], [2.17, 0.05, 5.308], [8.631, 1.666, 6.261], [6.35, 7.088, 10.671], [4.772, 7.311, 10.409], [9.533, 9.768, 7.81], [10.204, 10.391, 13.71], [4.379, 6.017, 6.048], [0.691, 4.589, 11.11], [1.183, 1.844, 6.886], [1.427, 1.204, 10.672], [8.853, 5.595, 11.289], [8.227, 1.794, 12.043], [5.341, 3.475, 5.789], [5.707, 10.255, 9.605], [9.279, 5.532, 14.592], [3.704, 10.429, 7.564], [3.813, 7.754, 8.016], [4.884, 9.708, 12.259], [0.056, 6.88, 9.909], [9.352, 4.511, 7.454], [2.787, 3.875, 6.15], [1.086, 5.285, 12.538], [4.206, 8.718, 5.67], [7.679, 4.873, 12.131], [10.314, 10.113, 9.158], [0.03, 4.962, 13.684], [7.613, 3.291, 11.69], [7.0, 0.711, 11.812], [7.197, 1.58, 5.511], [6.914, 8.53, 11.204], [3.247, 4.298, 9.25], [4.115, 0.031, 15.021], [8.646, 0.603, 7.503], [3.412, 3.514, 10.634], [1.56, 3.396, 7.098], [2.054, 3.38, 8.643], [3.449, 7.298, 9.514], [2.481, 4.592, 12.969], [0.934, 7.846, 10.931], [2.867, 1.96, 10.839], [2.326, 8.241, 10.18], [7.62, 7.162, 7.809], [9.89, 1.242, 5.268], [4.726, 0.668, 8.594], [6.136, 9.978, 11.194], [3.144, 1.917, 12.452], [8.622, 8.436, 7.806], [0.119, 0.224, 10.623], [7.129, 6.764, 9.287], [3.801, 1.263, 9.751], [4.286, 7.786, 14.823], [9.582, 4.357, 9.05], [0.354, 4.46, 6.819], [0.306, 9.272, 11.399], [4.675, 0.869, 5.334], [4.265, 4.461, 6.503], [9.388, 1.168, 11.07], [3.661, 10.243, 5.938], [2.804, 5.816, 9.508], [8.454, 5.859, 7.225], [1.207, 6.901, 12.255], [5.608, 1.663, 7.67], [6.41, 5.789, 11.646], [6.298, 7.531, 6.922], [9.572, 3.206, 18.679], [6.232, 1.662, 24.502], [4.475, 8.645, 20.664], [4.794, 1.661, 22.977], [5.8, 1.678, 19.149], [10.049, 5.157, 22.972], [5.906, 10.41, 22.69], [8.677, 5.156, 24.441], [3.38, 6.917, 22.497], [10.044, 1.661, 22.974], [9.787, 5.083, 20.757], [4.791, 8.663, 22.982], [3.378, 10.414, 22.494], [7.379, 10.41, 24.075], [8.638, 3.401, 22.489], [3.087, 6.93, 20.378], [7.382, 6.909, 24.075], [7.382, 3.406, 24.073], [9.532, 10.42, 18.996], [2.052, 5.194, 20.475], [3.42, 8.666, 24.454], [3.069, 3.376, 20.336], [7.292, 1.72, 20.585], [8.632, 6.911, 22.49], [3.13, 10.448, 20.346], [8.166, 10.32, 20.477], [0.98, 8.662, 24.502], [6.954, 6.676, 18.842], [2.129, 6.911, 24.079], [8.416, 3.408, 20.419], [5.915, 3.41, 22.681], [9.812, 1.766, 20.877], [7.288, 8.458, 20.578], [5.8, 5.103, 19.38], [0.665, 3.409, 22.682], [6.238, 5.157, 24.502], [0.462, 1.638, 19.263], [4.516, 5.144, 20.9], [6.991, 3.523, 18.837], [2.131, 3.409, 24.076], [4.419, 6.626, 18.808], [1.934, 8.672, 20.487], [0.658, 6.911, 22.689], [1.92, 8.46, 16.332], [0.656, 10.412, 22.688], [8.417, 6.82, 20.368], [2.127, 10.412, 24.078], [8.672, 8.661, 24.445], [7.305, 10.211, 14.962], [5.839, 8.416, 18.99], [3.422, 1.662, 24.451], [3.387, 3.408, 22.493], [3.251, 7.233, 17.039], [5.907, 6.912, 22.691], [0.985, 5.158, 24.502], [10.043, 8.662, 22.974], [4.798, 5.158, 22.978], [4.085, 0.594, 18.712], [5.908, 3.688, 16.439], [9.78, 8.659, 20.859], [8.628, 10.412, 22.488], [4.448, 3.539, 18.769], [4.541, 1.745, 20.856], [6.232, 8.66, 24.505], [1.964, 1.587, 20.661], [2.276, 9.137, 13.535], [0.98, 1.664, 24.503], [7.253, 5.107, 20.783], [0.369, 8.709, 19.164], [1.872, 7.016, 18.56], [3.426, 5.16, 24.447], [8.672, 1.656, 24.448], [9.272, 1.596, 16.048], [1.149, 0.541, 15.697], [7.933, 5.134, 13.702], [0.354, 8.702, 14.904], [9.557, 9.44, 16.472], [7.924, 10.224, 16.538], [8.955, 2.047, 13.476], [9.593, 7.094, 14.73], [6.395, 10.306, 19.451], [1.257, 2.594, 14.113], [1.638, 3.25, 18.851], [9.783, 7.011, 18.874], [0.53, 5.14, 18.988], [9.166, 4.721, 15.981], [8.134, 3.205, 16.969], [3.295, 2.162, 16.815], [2.962, -0.035, 16.942], [1.575, 10.436, 18.682], [-0.072, 1.357, 14.64], [7.014, 8.946, 17.368], [4.287, 8.795, 17.574], [7.103, 1.241, 17.422], [3.319, 5.187, 16.587], [3.909, 3.299, 14.568], [3.974, 9.231, 13.859], [4.156, 3.599, 16.372]]}, "run_times": ["melt and quench of 2 cells with the learned potential PET-MAD, 64 runs (170 atoms): 2,215 to 4,688 s each on 4 vCPUs (AMD EPYC, Intel Xeon).", "r²SCAN relaxation in VASP, 128 runs (170 atoms): 1,305 to 7,396 s each on 16 vCPUs (AMD EPYC, Intel Xeon).", "HSE06 single point in VASP, 4 runs (170 atoms): 1,923 to 3,424 s each on 16 vCPUs (AMD EPYC, Intel Xeon)."]}